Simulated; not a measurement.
{"series": "Fluorite oxides with 4 Lu on cation sites and 4 Ta on cation sites, in a cell of 32 formula units, stress-free", "what_changes": "the host", "about": "These values are gathered from the members' own records, and the series may have further members that aren't given here. A pair of members is compared in the methods that have both. The methods disagree on it if two put it in opposite orders, each by more than any stated margin, and it's otherwise too close to tell if one is within that margin. Signs are counted likewise. A percentage is null where the mean size is within the margin. Agreement between methods doesn't show that they're right.", "quantities": [{"quantity": "the monoclinic (P2₁/c) phase's energy over the polar phase's, in meV per formula unit", "methods_and_checks": ["DFT, from structures that the learned potential PET-MAD proposed. Each semilocal functional has its own relaxations, and any other method is a single point on those of r²SCAN+rVV10. The nearest checks against measurements follow, for r²SCAN+rVV10. The tetragonal phase's energy over the monoclinic's at 0 K, against the heats of that change in hot HfO2 and ZrO2: 28% too high on 2 values (mark 30%); the change is 98% off. This missed our marks. Whether the dopants with which one lab found a high remanent polarisation (Y, La, Sr, Ba, Nd, Sm and Er) favour polar over monoclinic HfO2, at 6.25%, more than those with a low one (Al, Ga, In, Mg, Co and Ni): 42 of 42 pairs go the right way. This met our marks. The order within either group wasn't tested. Which way HfO2's phases move with more Y, Sr, Ba, Mg or Ce, against experiment: 5 of 6 go the right way. This met our marks. The wrong one is Mg's."], "members": [{"member": "Hf0.5Zr0.5O2", "r²SCAN+rVV10": -28.7, "r²SCAN": -44.7, "PBEsol": -46.7, "LDA": -35.3, "HSE06": -52.8}, {"member": "HfO2", "r²SCAN+rVV10": -31.8, "r²SCAN": -48.3, "PBEsol": -49.0, "LDA": -38.5, "HSE06": -54.9}, {"member": "ZrO2", "r²SCAN+rVV10": -24.5, "r²SCAN": -39.8, "PBEsol": -43.1, "LDA": -31.1, "HSE06": -49.2}], "agreement": {"margin": 2.0, "all methods": {"on_each_member's_sign": {"agree": 3, "disagree": 0}, "on_each_pair's_order": {"agree": 3, "disagree": 0}}, "r²SCAN against r²SCAN+rVV10": {"on_each_member's_sign": {"agree": 3, "disagree": 0}, "on_each_pair's_order": {"agree": 3, "disagree": 0}, "mean_difference": -15.9, "mean_absolute_difference_as_percent_of_the_mean_size": 56.2, "mean_absolute_difference_in_changes_between_members_as_percent_of_their_mean_size": 16.4}, "PBEsol against r²SCAN+rVV10": {"on_each_member's_sign": {"agree": 3, "disagree": 0}, "on_each_pair's_order": {"agree": 3, "disagree": 0}, "mean_difference": -17.9, "mean_absolute_difference_as_percent_of_the_mean_size": 63.3, "mean_absolute_difference_in_changes_between_members_as_percent_of_their_mean_size": 19.2}, "LDA against r²SCAN+rVV10": {"on_each_member's_sign": {"agree": 3, "disagree": 0}, "on_each_pair's_order": {"agree": 3, "disagree": 0}, "mean_difference": -6.63, "mean_absolute_difference_as_percent_of_the_mean_size": 23.4, "mean_absolute_difference_in_changes_between_members_as_percent_of_their_mean_size": 1.4}, "HSE06 against r²SCAN+rVV10": {"on_each_member's_sign": {"agree": 3, "disagree": 0}, "on_each_pair's_order": {"agree": 3, "disagree": 0}, "mean_difference": -24.0, "mean_absolute_difference_as_percent_of_the_mean_size": 84.6, "mean_absolute_difference_in_changes_between_members_as_percent_of_their_mean_size": 21.9}}}, {"quantity": "the tetragonal (P4₂/nmc) phase's energy over the polar phase's, in meV per formula unit", "methods_and_checks": ["DFT, from structures that the learned potential PET-MAD proposed. Each semilocal functional has its own relaxations, and any other method is a single point on those of r²SCAN+rVV10. The nearest checks against measurements follow, for r²SCAN+rVV10. The tetragonal phase's energy over the monoclinic's at 0 K, against the heats of that change in hot HfO2 and ZrO2: 28% too high on 2 values (mark 30%); the change is 98% off. This missed our marks. Whether the dopants with which one lab found a high remanent polarisation (Y, La, Sr, Ba, Nd, Sm and Er) favour polar over monoclinic HfO2, at 6.25%, more than those with a low one (Al, Ga, In, Mg, Co and Ni): 42 of 42 pairs go the right way. This met our marks. The order within either group wasn't tested. Which way HfO2's phases move with more Y, Sr, Ba, Mg or Ce, against experiment: 5 of 6 go the right way. This met our marks. The wrong one is Mg's."], "members": [{"member": "Hf0.5Zr0.5O2", "r²SCAN+rVV10": 20.5, "r²SCAN": 20.6, "PBEsol": 21.3, "LDA": 15.9, "HSE06": 17.1}, {"member": "HfO2", "r²SCAN+rVV10": 38.5, "r²SCAN": 38.1, "PBEsol": 37.2, "LDA": 34.4, "HSE06": 31.5}, {"member": "ZrO2", "r²SCAN+rVV10": 4.4, "r²SCAN": 5.7, "PBEsol": 7.3, "LDA": -1.9, "HSE06": 5.4}], "agreement": {"margin": 2.0, "all methods": {"on_each_member's_sign": {"agree": 2, "disagree": 0, "too_close_to_tell": 1}, "on_each_pair's_order": {"agree": 3, "disagree": 0}}, "r²SCAN against r²SCAN+rVV10": {"on_each_member's_sign": {"agree": 3, "disagree": 0}, "on_each_pair's_order": {"agree": 3, "disagree": 0}, "mean_difference": 0.333, "mean_absolute_difference_as_percent_of_the_mean_size": 2.8, "mean_absolute_difference_in_changes_between_members_as_percent_of_their_mean_size": 5.0}, "PBEsol against r²SCAN+rVV10": {"on_each_member's_sign": {"agree": 3, "disagree": 0}, "on_each_pair's_order": {"agree": 3, "disagree": 0}, "mean_difference": 0.8, "mean_absolute_difference_as_percent_of_the_mean_size": 7.9, "mean_absolute_difference_in_changes_between_members_as_percent_of_their_mean_size": 12.3}, "LDA against r²SCAN+rVV10": {"on_each_member's_sign": {"agree": 2, "disagree": 0, "too_close_to_tell": 1}, "on_each_pair's_order": {"agree": 3, "disagree": 0}, "mean_difference": -5.0, "mean_absolute_difference_as_percent_of_the_mean_size": 23.7, "mean_absolute_difference_in_changes_between_members_as_percent_of_their_mean_size": 6.5}, "HSE06 against r²SCAN+rVV10": {"on_each_member's_sign": {"agree": 3, "disagree": 0}, "on_each_pair's_order": {"agree": 3, "disagree": 0}, "mean_difference": -3.13, "mean_absolute_difference_as_percent_of_the_mean_size": 18.0, "mean_absolute_difference_in_changes_between_members_as_percent_of_their_mean_size": 23.5}}}, {"quantity": "the polar phase's gap, in eV", "methods_and_checks": ["DFT, from structures that the learned potential PET-MAD proposed. Each semilocal functional has its own relaxations, and any other method is a single point on those of r²SCAN+rVV10. The gap counts a defect's level. The nearest checks against measurements follow. The HSE06 gap, against a film of Hf0.5Zr0.5O2: 6% too high on 1 value (mark 10%). This met our marks."], "members": [{"member": "Hf0.5Zr0.5O2", "r²SCAN+rVV10": 4.0, "r²SCAN": 4.03, "PBEsol": 3.53, "LDA": 3.5, "HSE06": 5.2}, {"member": "HfO2", "r²SCAN+rVV10": 4.01, "r²SCAN": 4.04, "PBEsol": 3.54, "LDA": 3.5, "HSE06": 5.22}, {"member": "ZrO2", "r²SCAN+rVV10": 4.0, "r²SCAN": 4.03, "PBEsol": 3.52, "LDA": 3.49, "HSE06": 5.17}], "agreement": {"margin": 0.03, "all methods": {"on_each_member's_sign": {"agree": 3, "disagree": 0}, "on_each_pair's_order": {"agree": 0, "disagree": 0, "too_close_to_tell": 3}}, "r²SCAN against r²SCAN+rVV10": {"on_each_member's_sign": {"agree": 3, "disagree": 0}, "on_each_pair's_order": {"agree": 0, "disagree": 0, "too_close_to_tell": 3}, "mean_difference": 0.03, "mean_absolute_difference_as_percent_of_the_mean_size": 0.7, "mean_absolute_difference_in_changes_between_members_as_percent_of_their_mean_size": null}, "PBEsol against r²SCAN+rVV10": {"on_each_member's_sign": {"agree": 3, "disagree": 0}, "on_each_pair's_order": {"agree": 0, "disagree": 0, "too_close_to_tell": 3}, "mean_difference": -0.473, "mean_absolute_difference_as_percent_of_the_mean_size": 11.8, "mean_absolute_difference_in_changes_between_members_as_percent_of_their_mean_size": null}, "LDA against r²SCAN+rVV10": {"on_each_member's_sign": {"agree": 3, "disagree": 0}, "on_each_pair's_order": {"agree": 0, "disagree": 0, "too_close_to_tell": 3}, "mean_difference": -0.507, "mean_absolute_difference_as_percent_of_the_mean_size": 12.7, "mean_absolute_difference_in_changes_between_members_as_percent_of_their_mean_size": null}, "HSE06 against r²SCAN+rVV10": {"on_each_member's_sign": {"agree": 3, "disagree": 0}, "on_each_pair's_order": {"agree": 0, "disagree": 0, "too_close_to_tell": 3}, "mean_difference": 1.19, "mean_absolute_difference_as_percent_of_the_mean_size": 29.8, "mean_absolute_difference_in_changes_between_members_as_percent_of_their_mean_size": null}}}, {"quantity": "the barrier to uniform reversal by the tetragonal structure, in meV per formula unit", "methods_and_checks": ["DFT, from structures that the learned potential PET-MAD proposed. Each semilocal functional has its own relaxations, and any other method is a single point on those of r²SCAN+rVV10. A barrier is its top over the starting state, so it leaves out the larger climb from any lower structure on the way. Barriers have no measured values. The nearest checks against measurements follow, for r²SCAN+rVV10. The steepest slope of a uniform reversal's energy against its polarisation, on the route where it's least, against the coercive fields along c of (111) HfO2 films with Ce, Y or Zr: 7.7 times as large on 5 values (mark 50%). This missed our marks. Films switch by nuclei and moving walls."], "members": [{"member": "Hf0.5Zr0.5O2", "r²SCAN+rVV10": 52.8, "r²SCAN": 49.6, "PBEsol": 51.7, "LDA": 52.4, "HSE06": 47.4}, {"member": "HfO2", "r²SCAN+rVV10": 69.8, "r²SCAN": 66.9, "PBEsol": 66.2, "LDA": 67.0, "HSE06": 62.7}, {"member": "ZrO2", "r²SCAN+rVV10": 40.1, "r²SCAN": 37.0, "PBEsol": 40.5, "LDA": 40.1, "HSE06": 36.8}], "agreement": {"margin": 2.0, "all methods": {"on_each_member's_sign": {"agree": 3, "disagree": 0}, "on_each_pair's_order": {"agree": 3, "disagree": 0}}, "r²SCAN against r²SCAN+rVV10": {"on_each_member's_sign": {"agree": 3, "disagree": 0}, "on_each_pair's_order": {"agree": 3, "disagree": 0}, "mean_difference": -3.07, "mean_absolute_difference_as_percent_of_the_mean_size": 5.7, "mean_absolute_difference_in_changes_between_members_as_percent_of_their_mean_size": 1.0}, "PBEsol against r²SCAN+rVV10": {"on_each_member's_sign": {"agree": 3, "disagree": 0}, "on_each_pair's_order": {"agree": 3, "disagree": 0}, "mean_difference": -1.43, "mean_absolute_difference_as_percent_of_the_mean_size": 3.1, "mean_absolute_difference_in_changes_between_members_as_percent_of_their_mean_size": 13.5}, "LDA against r²SCAN+rVV10": {"on_each_member's_sign": {"agree": 3, "disagree": 0}, "on_each_pair's_order": {"agree": 3, "disagree": 0}, "mean_difference": -1.07, "mean_absolute_difference_as_percent_of_the_mean_size": 2.0, "mean_absolute_difference_in_changes_between_members_as_percent_of_their_mean_size": 9.4}, "HSE06 against r²SCAN+rVV10": {"on_each_member's_sign": {"agree": 3, "disagree": 0}, "on_each_pair's_order": {"agree": 3, "disagree": 0}, "mean_difference": -5.27, "mean_absolute_difference_as_percent_of_the_mean_size": 9.7, "mean_absolute_difference_in_changes_between_members_as_percent_of_their_mean_size": 12.8}}}, {"quantity": "the barrier to uniform reversal across the cation planes, in meV per formula unit", "methods_and_checks": ["DFT, from structures that the learned potential PET-MAD proposed. Each semilocal functional has its own relaxations, and any other method is a single point on those of r²SCAN+rVV10. A barrier is its top over the starting state, so it leaves out the larger climb from any lower structure on the way. Barriers have no measured values. The nearest checks against measurements follow, for r²SCAN+rVV10. The steepest slope of a uniform reversal's energy against its polarisation, on the route where it's least, against the coercive fields along c of (111) HfO2 films with Ce, Y or Zr: 7.7 times as large on 5 values (mark 50%). This missed our marks. Films switch by nuclei and moving walls."], "members": [{"member": "Hf0.5Zr0.5O2", "r²SCAN+rVV10": 143.0, "r²SCAN": 154.6, "PBEsol": 145.6, "LDA": 144.2, "HSE06": 172.1}, {"member": "HfO2", "r²SCAN+rVV10": 157.4, "r²SCAN": 169.0, "PBEsol": 158.7, "LDA": 157.5, "HSE06": 185.0}, {"member": "ZrO2", "r²SCAN+rVV10": 130.5, "r²SCAN": 142.1, "PBEsol": 134.4, "LDA": 132.8, "HSE06": 160.9}], "agreement": {"margin": 2.0, "all methods": {"on_each_member's_sign": {"agree": 3, "disagree": 0}, "on_each_pair's_order": {"agree": 3, "disagree": 0}}, "r²SCAN against r²SCAN+rVV10": {"on_each_member's_sign": {"agree": 3, "disagree": 0}, "on_each_pair's_order": {"agree": 3, "disagree": 0}, "mean_difference": 11.6, "mean_absolute_difference_as_percent_of_the_mean_size": 8.1, "mean_absolute_difference_in_changes_between_members_as_percent_of_their_mean_size": 0.0}, "PBEsol against r²SCAN+rVV10": {"on_each_member's_sign": {"agree": 3, "disagree": 0}, "on_each_pair's_order": {"agree": 3, "disagree": 0}, "mean_difference": 2.6, "mean_absolute_difference_as_percent_of_the_mean_size": 1.8, "mean_absolute_difference_in_changes_between_members_as_percent_of_their_mean_size": 9.7}, "LDA against r²SCAN+rVV10": {"on_each_member's_sign": {"agree": 3, "disagree": 0}, "on_each_pair's_order": {"agree": 3, "disagree": 0}, "mean_difference": 1.2, "mean_absolute_difference_as_percent_of_the_mean_size": 0.8, "mean_absolute_difference_in_changes_between_members_as_percent_of_their_mean_size": 8.2}, "HSE06 against r²SCAN+rVV10": {"on_each_member's_sign": {"agree": 3, "disagree": 0}, "on_each_pair's_order": {"agree": 3, "disagree": 0}, "mean_difference": 29.0, "mean_absolute_difference_as_percent_of_the_mean_size": 20.2, "mean_absolute_difference_in_changes_between_members_as_percent_of_their_mean_size": 10.4}}}, {"quantity": "the barrier on the lowest free path found, in meV per formula unit", "methods_and_checks": ["DFT, from structures that the learned potential PET-MAD proposed. Each semilocal functional has its own relaxations, and any other method is a single point on those of r²SCAN+rVV10. A barrier is its top over the starting state, so it leaves out the larger climb from any lower structure on the way. On a free path the rows of atoms needn't reverse in step, so its barrier depends on the cell's size. The main method is r²SCAN+rVV10. The other methods have only the saddle that is highest in the main one. Barriers have no measured values. The nearest checks against measurements follow, for r²SCAN+rVV10. The steepest slope of a uniform reversal's energy against its polarisation, on the route where it's least, against the coercive fields along c of (111) HfO2 films with Ce, Y or Zr: 7.7 times as large on 5 values (mark 50%). This missed our marks. Films switch by nuclei and moving walls."], "members": [{"member": "Hf0.5Zr0.5O2", "r²SCAN+rVV10": 42.4, "r²SCAN": 36.8, "PBEsol": 41.4, "LDA": 40.8, "HSE06": 33.3}, {"member": "HfO2", "r²SCAN+rVV10": 51.2, "PBEsol": 50.9, "LDA": 51.2}, {"member": "ZrO2", "r²SCAN+rVV10": 29.3, "r²SCAN": 26.1, "PBEsol": 30.4, "LDA": 30.0, "HSE06": 24.2}]}, {"quantity": "the polarisation that reverses by the tetragonal structure, in μC/cm²", "methods_and_checks": ["DFT, from structures that the learned potential PET-MAD proposed. Each semilocal functional has its own relaxations, and any other method is a single point on those of r²SCAN+rVV10. The nearest checks against measurements follow, for r²SCAN+rVV10. The polarisation by the tetragonal route, against spontaneous ones inferred from Y-doped HfO2 films: 12% off on 3 values (mark 20%). This met our marks. That polarisation, against √3 times the remanent one of (111) HfO2 films with Ce, Y or Zr: 2.1 times as large on 5 values (mark 20%); the changes are 46% off; 2 of 2 go the right way. This missed our marks. A remanent value counts only the part of a film that is polar and switches."], "members": [{"member": "Hf0.5Zr0.5O2", "r²SCAN+rVV10": 53.7, "r²SCAN": 51.5, "PBEsol": 54.2, "LDA": 56.7}, {"member": "HfO2", "r²SCAN+rVV10": 54.1, "r²SCAN": 51.9, "PBEsol": 54.3, "LDA": 56.9}, {"member": "ZrO2", "r²SCAN+rVV10": 53.4, "r²SCAN": 51.1, "PBEsol": 54.1, "LDA": 56.5}], "agreement": {"margin": 0.3, "all methods": {"on_each_member's_sign": {"agree": 3, "disagree": 0}, "on_each_pair's_order": {"agree": 0, "disagree": 0, "too_close_to_tell": 3}}, "r²SCAN against r²SCAN+rVV10": {"on_each_member's_sign": {"agree": 3, "disagree": 0}, "on_each_pair's_order": {"agree": 2, "disagree": 0, "too_close_to_tell": 1}, "mean_difference": -2.23, "mean_absolute_difference_as_percent_of_the_mean_size": 4.2, "mean_absolute_difference_in_changes_between_members_as_percent_of_their_mean_size": 14.3}, "PBEsol against r²SCAN+rVV10": {"on_each_member's_sign": {"agree": 3, "disagree": 0}, "on_each_pair's_order": {"agree": 0, "disagree": 0, "too_close_to_tell": 3}, "mean_difference": 0.467, "mean_absolute_difference_as_percent_of_the_mean_size": 0.9, "mean_absolute_difference_in_changes_between_members_as_percent_of_their_mean_size": 71.4}, "LDA against r²SCAN+rVV10": {"on_each_member's_sign": {"agree": 3, "disagree": 0}, "on_each_pair's_order": {"agree": 1, "disagree": 0, "too_close_to_tell": 2}, "mean_difference": 2.97, "mean_absolute_difference_as_percent_of_the_mean_size": 5.5, "mean_absolute_difference_in_changes_between_members_as_percent_of_their_mean_size": 42.9}}}, {"quantity": "the polarisation that reverses across the cation planes, in μC/cm²", "methods_and_checks": ["DFT, from structures that the learned potential PET-MAD proposed. Each semilocal functional has its own relaxations, and any other method is a single point on those of r²SCAN+rVV10. The nearest checks against measurements follow, for r²SCAN+rVV10. The polarisation by the tetragonal route, against spontaneous ones inferred from Y-doped HfO2 films: 12% off on 3 values (mark 20%). This met our marks. That polarisation, against √3 times the remanent one of (111) HfO2 films with Ce, Y or Zr: 2.1 times as large on 5 values (mark 20%); the changes are 46% off; 2 of 2 go the right way. This missed our marks. A remanent value counts only the part of a film that is polar and switches."], "members": [{"member": "Hf0.5Zr0.5O2", "r²SCAN+rVV10": 67.2, "r²SCAN": 68.6, "PBEsol": 66.9, "LDA": 66.5}, {"member": "HfO2", "r²SCAN+rVV10": 67.8, "r²SCAN": 69.2, "PBEsol": 67.5, "LDA": 67.1}, {"member": "ZrO2", "r²SCAN+rVV10": 66.7, "r²SCAN": 68.3, "PBEsol": 66.5, "LDA": 66.1}], "agreement": {"margin": 0.3, "all methods": {"on_each_member's_sign": {"agree": 3, "disagree": 0}, "on_each_pair's_order": {"agree": 2, "disagree": 0, "too_close_to_tell": 1}}, "r²SCAN against r²SCAN+rVV10": {"on_each_member's_sign": {"agree": 3, "disagree": 0}, "on_each_pair's_order": {"agree": 2, "disagree": 0, "too_close_to_tell": 1}, "mean_difference": 1.47, "mean_absolute_difference_as_percent_of_the_mean_size": 2.2, "mean_absolute_difference_in_changes_between_members_as_percent_of_their_mean_size": 18.2}, "PBEsol against r²SCAN+rVV10": {"on_each_member's_sign": {"agree": 3, "disagree": 0}, "on_each_pair's_order": {"agree": 3, "disagree": 0}, "mean_difference": -0.267, "mean_absolute_difference_as_percent_of_the_mean_size": 0.4, "mean_absolute_difference_in_changes_between_members_as_percent_of_their_mean_size": 9.1}, "LDA against r²SCAN+rVV10": {"on_each_member's_sign": {"agree": 3, "disagree": 0}, "on_each_pair's_order": {"agree": 3, "disagree": 0}, "mean_difference": -0.667, "mean_absolute_difference_as_percent_of_the_mean_size": 1.0, "mean_absolute_difference_in_changes_between_members_as_percent_of_their_mean_size": 9.1}}}]}